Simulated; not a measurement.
{"formula": "HgCd2Se2S", "space_group": "Cmc2_1", "property": "piezoelectric response", "method": {"name": "r²SCAN+rVV10, from the Berry phases and stresses of strained cells, the Born charges and the vibrations at Γ, at 0 K, with the response to a field in r²SCAN", "program": "dft", "known_error": "In our tests of r²SCAN on three crystals like wurtzite, d₃₃ was 2 to 20% from the measured one, and a soft crystal's coefficients, or those whose electrons' and atoms' parts largely cancel, can be much further off."}, "notes": ["The coefficients are the independent ones of one domain, in Voigt's notation, with x along a and y in the plane of a and b. e is for a held strain, and d for a free crystal.", "The values leave out spin–orbit coupling.", "The remaining notes are on the crystal's structure and ground state.", "Without spin–orbit coupling, a narrow gap in r²SCAN+rVV10 of a compound of Sb, Te, Hg or Tl can be too wide as well as too narrow."], "structure": {"cell": {"a": 12.792, "b": 7.381, "c": 6.971}, "sites": [["Hg", "4a", 0, 0.1589, 0], ["Cd", "8b", 0.162, 0.328, 0.4823], ["Se", "8b", 0.166, 0.3331, 0.8616], ["S", "4a", 0, 0.1644, 0.3664]], "relaxed_in": "r²SCAN+rVV10", "starting_structure": "a calculated one from the Alexandria database"}, "values": {"largest_longitudinal_e_C_per_m2": 0.44, "largest_longitudinal_d_pC_per_N": 11.4, "largest_shear_d_pC_per_N": 17.9, "size_of_hydrostatic_d_pC_per_N": 1.4, "largest_longitudinal_g_mV_m_per_N": 94.0, "largest_thickness_coupling_k2_percent": 1.9, "largest_shear_thickness_coupling_k2_percent": 5.2, "largest_clamped_film_e31f_C_per_m2": 0.53, "largest_harvesting_figure_GPa": 2.4, "e_C_per_m2": {"e15": -0.18, "e24": -0.2, "e31": -0.29, "e32": -0.31, "e33": 0.44}, "d_pC_per_N": {"d15": -15.0, "d24": -16.6, "d31": -5.8, "d32": -7.0, "d33": 11.4}, "elastic_constants_GPa": {"C11": 75.3, "C12": 49.1, "C13": 43.0, "C22": 74.6, "C23": 43.4, "C33": 87.0, "C44": 12.0, "C55": 12.0, "C66": 12.8}}, "ground_state": {"method": "r²SCAN+rVV10", "program": "dft", "energy_above_hull_meV_per_atom": 29, "magnetic_order": "none"}, "notes_on_the_results": {"notes": ["The longitudinal e is largest in size along c, at +0.44 C/m². Of that, −0.80 comes from the electrons with the atoms held, and +1.24 from the atoms' shifts.", "A plate's most nearly longitudinal thickness vibration has a coupling k² of up to 1.9%, with the plate's normal along c. Along it, the static permittivity with the cell held is 12.7, and the stiffness against stretching is 87 GPa. A shear thickness vibration's k² is up to 5.2%, with the normal along (x, y, z) = (0.00, 0.53, 0.85). Its motion is along (x, y, z) = (0.00, 0.90, −0.44), with an e of 0.32 C/m² in size and a stiffness at zero field of 16.9 GPa. The static permittivity along that normal is 12.5.", "In a film that its substrate holds in the plane, the transverse coefficient e₃₁,f, which is the charge on its faces for a stretch in the plane, is up to 0.53 C/m² in size, with the film's normal along c. With that normal, e₃₁,f is −0.53 C/m² for a stretch along (x, y, z) = (0.00, 1.00, 0.00), against −0.51 for one across that. Of the −0.53, +0.78 comes from the electrons with the atoms held, and −1.31 from the atoms' shifts, to which the vibration at 170 cm⁻¹ (65% Se and 29% Cd, by kinetic energy) gives −0.72. The harvesting figure e₃₁,f²/ε is up to 2.4 GPa, with the normal along c, where the film's relative permittivity is 12.9.", "In size, the largest longitudinal d is 11.4 pC/N, along c. The largest voltage coefficient g of a plate with electrodes on its faces, which is d over the free crystal's permittivity, both along its normal, is 94.0 mV m/N, along c. The largest shear coefficient of any cut is 17.9 pC/N in size, with the field along (x, y, z) = (0.00, 0.50, 0.86), and the shear in a plane that contains the field. The hydrostatic coefficient, which is the polarisation that an equal pressure on all sides gives, is 1.4 pC/N in size. For a field along the polar axis, in whichever sense gives the larger result, the least of the three principal strain coefficients is −7.0 pC/N."]}, "run_times": {"this_property": ["r²SCAN+rVV10 finite-difference Γ-point phonons with their ground state (12 atoms, 120 k-points): 6.3 min on 16 vCPUs (AMD EPYC).", "r²SCAN DFPT permittivity and Born charges with their ground state (12 atoms, 120 k-points, further k-points of its own for the field's response): 2.1 min on 16 vCPUs (AMD EPYC).", "r²SCAN+rVV10 single point with Berry-phase polarisation, 7 runs (12 atoms, 252 k-points): 74 s to 2.0 min each on 16 vCPUs (AMD EPYC), summing to 11 min.", "Together these used 5.3 vCPU-hours."]}}